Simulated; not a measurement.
{"formula": "C19H15N3", "space_group": "P-1", "property": "refractive index and optical absorption", "method": {"name": "r²SCAN+rVV10 by independent particles, moved to HSE06's gap, without excitons, local fields, phonons or spin–orbit coupling", "program": "dft", "known_error": "In our tests on three crystals of molecules or rare-gas atoms the refractive index was 6 to 9% too high, partly because their relaxed cells are denser than the measured ones."}, "notes": ["Local fields, which are strong in a molecule or a molecular ion, would lower the index most along its bonds, and can halve the birefringence.", "The onsets rest on HSE06's gap, which is too narrow in such crystals, and leave out excitons, which lower a real edge and so take back much of that error, or reverse it. In our two tests, that gap lay 0.3 and 0.4 eV above the measured edge of absorption.", "Coordinates of k are in the reciprocal axes of the conventional cell.", "The remaining notes are on the crystal's structure and ground state.", "In a crystal of molecules, the gap in r²SCAN+rVV10 was typically 35 to 45% narrower than by G₀W₀ in our tests."], "structure": {"cell": {"a": 8.039, "b": 8.278, "c": 11.284, "alpha": 77.46, "beta": 81.24, "gamma": 71.22}, "sites": [["C", "2i", 0.0093, 0.3128, 0.4454], ["C", "2i", 0.0129, 0.6109, 0.7717], ["C", "2i", 0.024, 0.8365, 0.1905], ["C", "2i", 0.0605, 0.3942, 0.3307], ["C", "2i", 0.0926, 0.175, 0.8858], ["C", "2i", 0.1165, 0.7739, 0.5423], ["C", "2i", 0.1272, 0.7434, 0.9726], ["C", "2i", 0.1369, 0.7, 0.7586], ["C", "2i", 0.19, 0.7808, 0.644], ["C", "2i", 0.2042, 0.7964, 0.1559], ["C", "2i", 0.2581, 0.7489, 0.041], ["C", "2i", 0.3131, 0.9738, 0.2582], ["C", "2i", 0.3287, 0.811, 0.2339], ["C", "2i", 0.4053, 0.2821, 0.0192], ["C", "2i", 0.4161, 0.7199, 0.961], ["C", "2i", 0.4279, 0.9918, 0.3315], ["C", "2i", 0.429, 0.3167, 0.639], ["C", "2i", 0.4441, 0.1536, 0.6162], ["C", "2i", 0.4594, 0.6655, 0.2851], ["H", "2i", 0.0237, 0.454, 0.1388], ["H", "2i", 0.028, 0.1225, 0.7228], ["H", "2i", 0.0651, 0.3194, 0.5252], ["H", "2i", 0.1567, 0.4641, 0.3207], ["H", "2i", 0.1577, 0.8374, 0.4535], ["H", "2i", 0.2326, 0.1445, 0.8557], ["H", "2i", 0.2124, 0.086, 0.2174], ["H", "2i", 0.2879, 0.8478, 0.6358], ["H", "2i", 0.3146, 0.3148, 0.0983], ["H", "2i", 0.3298, 0.4306, 0.5982], ["H", "2i", 0.3558, 0.3746, 0.9383], ["H", "2i", 0.3558, 0.1397, 0.5579], ["H", "2i", 0.4053, 0.1548, 0.0066], ["H", "2i", 0.4175, 0.1199, 0.3463], ["H", "2i", 0.4731, 0.5387, 0.2657], ["N", "2i", 0.0451, 0.2215, 0.9947], ["N", "2i", 0.2104, 0.7087, 0.8617], ["N", "2i", 0.3849, 0.6982, 0.8548]], "relaxed_in": "r²SCAN+rVV10", "starting_structure": "a measured one from the Crystallography Open Database"}, "values": {"refractive_index_at_long_wavelengths": 1.84, "electronic_permittivity": 3.4, "refractive_index_at_589_nm": 1.91, "refractive_index_at_589_nm_by_polarisation": {"nearly perpendicular to the ac plane": 1.71, "at 39° from a": 1.88, "at 31° from c": 2.11}, "birefringence_at_long_wavelengths": 0.34, "birefringence_at_589_nm": 0.4, "abbe_number": 17, "onset_of_direct_absorption_at_1_per_μm_eV": 3.79, "onset_above_band_gap_eV": 0.04, "onset_of_direct_absorption_at_10_per_μm_eV": 3.83, "direct_absorption_at_589_nm_per_μm": 0, "efficiency_of_an_ideal_solar_cell_0.5_μm_thick_by_direct_absorption_percent": 0.3}, "ground_state": {"method": "r²SCAN+rVV10", "program": "dft", "energy_above_hull_meV_per_atom": 194, "magnetic_order": "none"}, "notes_on_the_results": {"notes": ["Every transition is moved up by 0.75 eV, which makes the least direct gap 3.79 eV, as in HSE06. The band gap in HSE06 is 3.75 eV, and without phonons nothing is absorbed between the two.", "The transition across r²SCAN+rVV10's least direct gap, at a point near k = (0.11, 0.33, −0.11), is weak: its Kane energy 2|p|²/m is 0.16 eV, as a mean over polarisations. The first transition at that point whose mean Kane energy is 1 eV or more lies 1.04 eV higher. But absorption is strong just above that gap, so the transition across the least direct gap doesn't describe the edge.", "Some polarisation reaches 1 per μm at 3.79 eV, and each has done so by 4.48 eV. But they don't all reach it at once until 4.70 eV.", "Up to 11 eV, the mean ε₂, smoothed by 0.1 eV, has peaks of 1.7 at 4.1 eV, 4.9 at 4.8 eV, 6.6 at 6.1 eV and 1.3 at 8.9 eV."]}, "run_times": {"this_property": ["HSE06 single point with band energies (74 atoms, 12 k-points, bands at 8 k-points): 26 s on 32 vCPUs (AMD EPYC).", "r²SCAN+rVV10 single point with independent-particle optics (74 atoms, 32 k-points, 278 bands, k·p interpolation between the k-points): 54 s on 16 vCPUs (AMD EPYC).", "r²SCAN+rVV10 single point with independent-particle optics (74 atoms, 32 k-points, 1 k-point for the optics, 102 empty bands): 42 s on 16 vCPUs (AMD EPYC).", "Together these used 39 vCPU-minutes."]}}